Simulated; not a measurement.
{"formula": "Cs2GdErTe4", "space_group": "P-3m1", "property": "magnetic ground state among collinear orders", "method": {"name": "r²SCAN+rVV10", "program": "our DFT code", "known_error": "On compounds whose moments are Gd's in our tests, it told rightly whether a magnet has a net moment or is an antiferromagnet in 74 of 88, and gave a net moment to 14 of the 68 antiferromagnets. Its competing phases and elements may have used any of our builds. Put on one zero, their energies agreed within 0.13 meV per atom in nine of ten, but about one magnetic run in fifty ended in another state."}, "notes": ["The moments are spins alone, and a site's is that within a sphere whose radius is about 0.4 of its atom's shortest bond.", "Er is calculated as trivalent, with its 4f electrons held in the core, so their moment and levels are left out. Its PAW file is pslibrary's, regenerated with an added f projector that was set by agreement with VASP.", "The ground state leaves out spin–orbit coupling, which may narrow its gap.", "The gap in r²SCAN+rVV10 is typically 20 to 30% too narrow, by our tests.", "The nearest spins form triangles, whose three spins can't all be opposed. So a non-collinear order, which this search leaves out, may be lower."], "caution": "Some of these results are doubtful; see the notes after them.", "structure": {"cell": {"a": 4.496, "c": 17.688}, "sites": [["Cs", "2d", "1/3", "2/3", 0.2518], ["Gd", "1a", 0, 0, 0], ["Er", "1b", 0, 0, 0.5], ["Te", "2d", "1/3", "2/3", 0.594], ["Te", "2d", "1/3", "2/3", 0.9023]], "relaxed_in": "r²SCAN+rVV10", "starting_structure": "a calculated one from the Open Quantum Materials Database"}, "values": {"magnetic_order_without_the_4f_moments_of_Er": "antiferromagnetic", "kind_of_order_is_decided_in_this_method": true, "net_moment_without_the_4f_moments_of_Er_μB_per_formula_unit": 0.0, "site_moments_without_the_4f_moments_of_Er_μB": {"Gd": [7.03, -7.03]}, "list_of_orders": [{"order": "the ground state's order (spins opposed in 2/3 of the Gd–Gd pairs at 4.50 Å and none at 17.69 Å)", "energy_meV_per_magnetic_atom": -1.3}, {"order": "spins opposed in 2/3 of the Gd–Gd pairs at 4.50 Å and all at 17.69 Å", "energy_meV_per_magnetic_atom": -1.3}, {"order": "spins opposed in none of the Gd–Gd pairs at 4.50 Å and all at 17.69 Å", "energy_meV_per_magnetic_atom": 0.0}, {"order": "parallel spins", "energy_meV_per_magnetic_atom": 0}]}, "ground_state": {"method": "r²SCAN+rVV10", "program": "our DFT code", "energy_above_hull_meV_per_atom": 0}, "notes_on_the_results": {"notes": ["By their coarse meshes of k-points, the list's energies can be several meV off.", "Spins are opposed in 2/3 of the Gd–Gd pairs at 4.50 Å. The spins form alternating (100) layers, 3.9 Å apart.", "This is the lowest state found from four collinear starts. The list's distances and energies, per Gd, are from rougher runs with fewer k-points, on the structure relaxed from parallel spins. With the full k-points, and relaxed only where that promised a gain, this state lies 1.0 meV per Gd below parallel spins. Relaxing this order promised next to no gain, so its structure is the one to which the parallel start relaxed.", "A further run with spin–orbit coupling gave no result, since in it the electrons did not reach self-consistency."]}}